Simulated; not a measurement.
{"film": "Mo", "face": "Mo(110)", "precursor": "MoH2Cp2", "co_reactants": ["NH3"], "abbreviations": {"CpH": "cyclopentadiene, C5H6", "Cp": "cyclopentadienyl, C5H5"}, "about": "A calculated cycle of thermal atomic layer deposition (ALD), in growth on one face of the film itself, so it says nothing of nucleation on another material. Its values are calculated, and use a measurement only where they say so. The precursor and the process may never have been tried, and volatility wasn't calculated. * marks an adsorbed species, (g) a gas and (s) a solid. Formulas show which atoms are joined, and no multiple bonds.", "caveat": "In rev-vdW-DF2's tests of this slab with Cl, CO and an adatom, a finer k-mesh than the energies' moved an energy of adsorption by up to 0.03 eV (1.5%), a wider cell (where the site was the same) by 0.02 eV (0.8%), and more held layers by 0.02 eV (0.9%), where the percentages are of those energies' mean size. ", "series": ["Thermal ALD on Mo(110) with NH3, in which the metal's precursor changes", "Thermal ALD on Mo(110) from MoH2Cp2, in which the co-reactant changes", "Thermal ALD from MoH2Cp2 and NH3, in which the film or its face changes"], "conditions": "MoH2Cp2 at 10 Pa for 2 s, then NH3 at 100 Pa for 10 s, each followed by 5 s in vacuum.", "method": {"slab": "The slab was cut from the crystal at rev-vdW-DF2's lattice (a = 3.149 Å), and is 6.7 Å thick, with its lowest 50% of atoms held.", "dft": "Plane-wave PAW DFT in our DFT code. Each adsorbed fragment and each step was calculated alone on a slab about 11 to 14 Å wide. Learned potentials proposed poses and paths, and rev-vdW-DF2 gave the structures and the adsorbates' harmonic vibrations. r²SCAN+rVV10, optB88-vdW and RPBE are single points on those. optB88-vdW is close kin to rev-vdW-DF2, so their agreement shows little. RPBE has no dispersion, and can leave a molecule unbound on those structures, which acts as a false barrier to its landing, so its kinetics means little for bulky precursors.", "network": "The steps were listed by rule: the loss of each ligand, the scissions of small fragments, chosen transfers of H and of ligands, and the ways to volatile products. A step outside that list may be faster. A metal complex or silane that any of our cycles doses is taken only in the pose in which it lands, even where a step makes it on the face. Some have a form that is lower by 0.2 to about 2 eV, so such a step can be far too slow. A larger ligand breaks down only by the one or two routes that a rough search with the learned potential PET-MAD found easiest, and takes H in one order. That choice matters: for one Ru precursor, adding other cycles' carbon fragments cut the growth 7 to 600 times, and the precursor's own deposition thousands of times.", "rates": "Harmonic transition-state theory, on the adsorbates' own modes less a saddle's lowest, with those under 50 cm⁻¹ raised to that, and ideal gases with their full entropy. There's no tunnelling, and equivalent paths count once. Diffusion and a molecule's landing in its adsorbed state are assumed to have no barrier. An atom joins or leaves a solid, with no barrier, as a bare adatom. On a flat face a lone one usually lies well above the solid, so the last ligand may leave more easily at a real step or island. A metal atom can also do so with one of the face's O, as at a kink, and in a further run with one halogen. Either can give etching, which may or may not be real. Where DFT's layers of a compound film's own elements, or of Al or Zn, gather into islands, atoms also pass straight between those and the solids, which can speed etching as well as growth, though a step's values are a lone adatom's. Other atoms first have to leave theirs.", "simulation": "Our own mean-field rate equations, with 15 sites a nm² and nothing fitted to measurements, ran from the clean face for up to 100 cycles. Residues can go on building up for thousands, so even a growth that isn't marked as still changing may later fall, or stop. By-products never return, one with a metal, Si or B but no C or H leaves no faster than its vapour pressure in that functional allows (where it isn't also a reactant, and the calculated solids and 100 Pa of O2 can make it up; RPBE's is often many powers of ten above the others', and can give false etching), and the face keeps its structure. In a cycle, residues stay on top and block the face, and a solid that their chemical potentials favour is only noted. The precursor was also run by itself, on the steps that all its cycles on this face share, and once more with its metal's carbides, nitrides, oxides and phosphides free to grow and one atomic layer of the film within reach. Any carbon of its own can also become graphite, with no barrier, in a third such run, and in no other. In those three its own O, and its N except on a nitride, are crowded as its other fragments are. No other solid has a surface of its own, so the model can miss the growth of an oxide that ends a real window. The cycles ended sooner only where they repeated exactly, or were very slow to integrate. Any others are marked as still changing if their deposit varied by over 5% plus 0.005 atoms a nm² in the last 30, unless they swing. A swing's mean can depend on the time steps. Bare foreign adatoms that are under 1e-20 a site name no solid, unless the face also holds islands of them, or bare carbon chains.", "crowding": "A fragment's binding weakens as in DFT's layers of it, or of one with the same two or more atoms other than H, and steeply beyond the densest, which a small cell can make too sharp for a large ligand. Any other, and NH3, is raised by the layer's spreading pressure times its van der Waals footprint, and if it's volatile by at most its binding. Any attraction in DFT's layers is left out, unless single atoms gather into islands. A gas with a calculated vapour pressure counts as volatile above 1e-4 Pa, a sharp switch that can itself start or stop the growth. Only this cycle's own layers lend their curves, so another cycle on this face may crowd the same fragment differently. A molecule that may lie on top of the layer takes almost no room, so one that evaporates slowly can pile up past a layer. A metal complex's saddle is raised as its reactants are, and any other by the mean of its two sides. There are no hydrogen bonds between unlike species, so NH3 and H2O are hindered too much. In 5678 of our rev-vdW-DF2 calculations of a fragment or a saddle in a layer of another, made after this rule was chosen, the mean rise was 0.52 eV, and 0.80 eV by this rule, whose mean error was 0.50 eV (77% of the rises' mean size). 40% of those layers were of O, CO, Cl or F, and 75% on pure metals. A full layer can jam, since a step's products need their whole size in it, which can give a false lack of growth. Growth can be very sensitive to those sizes: making one residue 7% smaller cut one cycle's a hundredfold, and giving fragments that differ only in H their own sizes, in place of one, moved some onsets by over 200 K, in several functionals alike. The model also assumes that H crowds only H, that bare metal atoms crowd only each other, that a co-reactant's own O, N, halogen, Si, B, Al or Zn species crowd only each other (but for O beside a halide or oxide precursor), and that all the rest crowd each other. In DFT's layers those groups do crowd each other. The assumption stands in for a real layer's defects and for reactions on top of it, so the groups' amounts can add up to more than a real face holds. One further run has a single group. Where a layer was calculated in two cells, and its lone fragment binds more strongly in the wider one than in the narrower, that gain is left out, as is any smaller repulsion."}, "checks_against_measurements": ["This model missed our pass mark against published processes (70% of each outcome right, and temperatures within 50 K, better than guessing their median and 75% in order). So did an earlier version, whose cases guided its changes. It ran at its own doses, on flat faces, and is fitted to no case, but wasn't built blind to any. Growth counted, self-limited or not, at any temperature that the paper tried, unless one foreign solid stayed favoured. The figures are rev-vdW-DF2's. Its new cases are too few for a pass. Of 6 processes that grew the metal, it grew it in 3, but all of those are just old cases with one more dose. In 6 that grew an oxide or a nitride, it grew no metal, but nothing else either. For 7 precursors, its temperatures of decomposition were a mean 219 K from the published ones (42% of the absolute temperature; +162 K with its sign), or 120 K (23%; +40 K) if their carbon can become graphite, against 85 K for guessing their median. Many of the published ones are only upper bounds, and one is disputed. On the old cases, which are no test of the changes, it grew the metal in 19 of the 24 that did (RPBE in 4, and rev-vdW-DF2 in 2 if every adsorbate crowds every other), and wrongly in 3 of the 11 that didn't. It was off by 78 K (16%; +58 K) in 18 lowest reported temperatures of growth, against 47 K for guessing, and by 267 K (50%; +255 K) in 8 of decomposition, or 126 K (24%; +37 K) with graphite, against 86 K. Temperatures outside 50 to 650 °C count as those ends, and without graphite 9 of the 15 precursors didn't decompose below 650 °C. Most of the processes that grew the metal burn the ligands of Ru, Rh or Ir, and none confirms the model's growth from a chloride, or of a silicide or an aluminide.", "Against the tabulated enthalpies of 26 whole reactions of 12 precursors (halides, carbonyls and RuO₄), for each molecule of precursor, the mean absolute error was 1.57 eV (47% of the mean size) in rev-vdW-DF2, 1.59 (47%) in r²SCAN+rVV10, 1.94 (57%) in optB88-vdW and 1.76 (52%) in RPBE. Every one was too far uphill in every method, so the methods' spread doesn't show this error. VASP repeated three of them in all but RPBE, and was a further 0.05 to 0.36 eV uphill (2% to 13% of the error). In rev-vdW-DF2, 93 differences between them of over 0.3 eV (5.1 on average) were 15% off, and 95% had the right sign. So rev-vdW-DF2 missed our pass mark (0.5 eV and 15%). For 3 that burn two precursors' ligands, the mean absolute error was 5.53 eV (8.9% of the mean size) in rev-vdW-DF2, 4.46 (7.1%) in r²SCAN+rVV10, 5.67 (9.1%) in optB88-vdW and 4.88 (7.8%) in RPBE. So rev-vdW-DF2 missed our pass mark (the same).", "Against 15 barriers of small molecules on Ru, Rh, Ir and NiAl, derived from measurements (three are those of functionals that match molecular beams, one of them RPBE), the mean absolute error was 0.41 eV (46% of the mean size) in rev-vdW-DF2, 0.50 (55%) in r²SCAN+rVV10, 0.35 (39%) in optB88-vdW and 0.16 (18%) in RPBE. On average rev-vdW-DF2 put the 7 from the gas 0.56 eV (77%) too low, the 5 splittings on the surface 0.29 eV (31%) too low and the 3 recombinations 0.28 eV (22%) too high. In rev-vdW-DF2, 29 differences between them of over 0.2 eV (0.87 on average) were 58% off, and 86% had the right sign. So rev-vdW-DF2 missed our pass mark (0.2 eV and 25%, with differences under 50% off and 85% right in sign). RPBE met it. Trends between faces are barely tested. No measured case had a halogen, a precursor or a large ligand, or was on Mo or a silicide.", "Against 9 binding energies of H, O and small molecules on Ru, Rh and Ir, derived from measurements, the mean absolute error was 0.33 eV (29% of the mean size) in rev-vdW-DF2, 0.49 (43%) in r²SCAN+rVV10, 0.33 (29%) in optB88-vdW and 0.29 (25%) in RPBE. In rev-vdW-DF2, all of them were too strong. RPBE's error is mostly that of NH₃ and two alkanes, which it binds too weakly or not at all. In rev-vdW-DF2, 7 differences between them of over 0.2 eV (0.61 on average) were 25% off, and 100% had the right sign. So rev-vdW-DF2 missed our pass mark (0.2 eV and 25%, with differences under 50% off and 85% right in sign). Trends between faces are barely tested. No measured case had a halogen, a precursor or a large ligand, or was on Mo or a compound."], "this_network": {"fragments": 68, "steps": {"with a saddle": 95, "with no saddle on their lowest proposed path": 1, "with an estimated top": 5}, "layers": 13}, "how_steps_are_given": "Each functional's list is the reaction energy and the barrier (electronic, in eV), and log10 of the rate constant per second at 200, 300 and 400 °C. All are for the bare face, and count from reactants that lie apart, so crowding changes them. A rate is the constant times each reactant's coverage, and a landing's is for one site at its dose's pressure. The bonds and the prefactor are rev-vdW-DF2's, and the prefactor goes with the electronic barrier at 300 °C. The lists of fastest steps rank only scissions, chosen transfers and desorption, and not additions or most other reverse steps, which may be faster.", "cycle": {"simulation": "rev-vdW-DF2's at 650 °C", "outcome": "self-limited growth, with solid MoC favoured", "its last cycle's balance for each Mo atom, to two figures, without traces but with side reactions, which an endless supply of gas can make huge": "MoH2Cp2(g) + 2900 NH3(g) → Mo(s) + 10 HCN(g) + 4400 H2(g) + 1500 N2(g)", "route": "One closed route along that cycle's net flows, for one unit of Mo. Others run beside it, so its net reaction needn't be the balance.", "net": {"reaction": "MoH2Cp2(g) + 10 NH3(g) → Mo(s) + 10 HCN(g) + 16 H2(g)", "electronic energy, and free energy at 200, 300 and 400 °C with each gas at 1 bar, in eV": {"rev-vdW-DF2": [20.32, 7.1, 5.08, 3.02], "r²SCAN+rVV10": [22.68, 9.47, 7.44, 5.38], "optB88-vdW": [19.19, 5.97, 3.95, 1.89], "RPBE": [18.89, 5.67, 3.65, 1.59]}, "agreement": "The functionals agree on the sign at 300 °C, where they differ by up to 3.79 eV, or 75% of its mean size.", "by_other_methods": {"about": "Enthalpy at 298 K, partly from measurement. The gases and the solid's free atoms are in each method, in Gaussians, with rev-vdW-DF2's vibrations. The atoms condense by their elements' measured enthalpies of sublimation (CRC Handbook, 2000), and a compound forms from its elements in rev-vdW-DF2. It has no spin–orbit coupling, whose lowering of a heavy atom would put deposition further downhill. No rate or simulation uses it. Against the tabulated enthalpies of 12 reductions of gaseous halides and oxides by H₂, the mean absolute error was 0.46 eV (20% of the mean size) in ωB97M-V, 0.55 (23%) in ωB97M(2) and 0.35 (15%) in CCSD(T). So ωB97M-V missed our pass mark (0.5 eV and 15%). On the 26 reactions by which the slabs' methods were checked, the mean absolute error was 0.72 eV (21% of the mean size) in ωB97M-V, 0.85 (25%) in ωB97M(2) and 0.32 (9.4%) in CCSD(T). On the 3 that burn ligands, the mean absolute error was 1.68 eV (2.7% of the mean size) in ωB97M-V, 1.68 (2.7%) in ωB97M(2) and 0.32 (2.1%) in CCSD(T) (on the 1 that gave a value). No scored case had Rh or Ir.", "enthalpy_at_25_°C_eV": {"CCSD(T)": 15.52, "ωB97M-V": 16.64, "ωB97M(2)": 16.35}}}, "doses": [{"dose": "MoH2Cp2", "sum": "MoH2Cp2(g) → Mo(s) + 6 H2(g) + 4 C2* + 2 C*", "steps": [{"step": "MoH2Cp2(g) → MoH2Cp2*", "rev-vdW-DF2": [-4.62, 0.0, 3.7, 3.7, 3.7], "r²SCAN+rVV10": [-5.03, 0.0, 3.7, 3.7, 3.7], "optB88-vdW": [-4.42, 0.0, 3.7, 3.7, 3.7], "RPBE": [-2.34, 0.0, 3.7, 3.7, 3.7]}, {"step": "MoH2Cp2* → MoHCp2* + H*, with no saddle by assumption", "note": "Many starts of MoH2Cp2* fell apart as they relaxed on the learned potential PET-MAD, so the simulation lets it split and rejoin with no saddle, beside any path that has one. DFT didn't test that.", "reaction_energy_eV": {"rev-vdW-DF2": -0.2, "r²SCAN+rVV10": -0.22, "optB88-vdW": -0.19, "RPBE": -0.21}}, {"step": "MoHCp2* → MoCp2* + H*", "rev-vdW-DF2": [-0.12, 0.1, 12.2, 12.3, 12.4], "r²SCAN+rVV10": [-0.17, 0.11, 12.1, 12.2, 12.3], "optB88-vdW": [-0.11, 0.11, 12.1, 12.2, 12.4], "RPBE": [-0.11, 0.12, 11.9, 12.1, 12.2], "bonds_at_the_saddle": "Mo–H 2.58 Å", "log10_prefactor": 13.2}, {"step": "MoCp2* → Mo(Cp)* + (Cp)*", "rev-vdW-DF2": [-0.1, 0.43, 8.1, 9.0, 9.7], "r²SCAN+rVV10": [-0.09, 0.48, 7.5, 8.6, 9.3], "optB88-vdW": [-0.06, 0.29, 9.6, 10.3, 10.8], "RPBE": [0.15, 0.16, 11.0, 11.4, 11.8], "bonds_at_the_saddle": "Mo–C 3.42 Å", "log10_prefactor": 12.8}, {"step": "Mo(Cp)* → Mo* + (Cp)*", "rev-vdW-DF2": [-0.03, 0.15, 11.0, 11.3, 11.5], "r²SCAN+rVV10": [-0.05, 0.18, 10.7, 11.1, 11.3], "optB88-vdW": [-0.07, 0.11, 11.4, 11.7, 11.9], "RPBE": [-0.12, 0.11, 11.4, 11.6, 11.8], "bonds_at_the_saddle": "Mo–C 3.27 Å", "log10_prefactor": 12.6}, {"step": "(Cp)* → CHCHCHCHCH*", "times": "2", "rev-vdW-DF2": [-0.53, 0.63, 6.7, 7.8, 8.6], "r²SCAN+rVV10": [-0.61, 0.65, 6.6, 7.7, 8.5], "optB88-vdW": [-0.52, 0.66, 6.4, 7.6, 8.4], "RPBE": [-0.46, 0.69, 6.2, 7.4, 8.2], "bonds_at_the_saddle": "C–C 2.00 Å", "log10_prefactor": 13.4}, {"step": "CHCHCHCHCH* → CHCHCCHCH* + H*", "times": "2", "rev-vdW-DF2": [-0.44, 0.43, 10.5, 11.0, 11.4], "r²SCAN+rVV10": [-0.53, 0.4, 10.7, 11.2, 11.6], "optB88-vdW": [-0.42, 0.48, 9.9, 10.5, 11.0], "RPBE": [-0.38, 0.49, 9.8, 10.5, 10.9], "bonds_at_the_saddle": "C–H 1.54 Å", "log10_prefactor": 14.8}, {"step": "CHCHCCHCH* → CHCHC* + C2H2*", "times": "2", "rev-vdW-DF2": [-0.74, 0.59, 7.0, 8.1, 8.9], "r²SCAN+rVV10": [-0.89, 0.61, 6.8, 7.9, 8.7], "optB88-vdW": [-0.68, 0.65, 6.4, 7.6, 8.4], "RPBE": [-0.75, 0.61, 6.9, 8.0, 8.8], "bonds_at_the_saddle": "C–C 1.98 Å", "log10_prefactor": 13.3}, {"step": "CHCHC* → CHC* + CH*", "times": "2", "rev-vdW-DF2": [-0.91, 0.38, 9.2, 9.9, 10.3], "r²SCAN+rVV10": [-1.03, 0.37, 9.4, 10.0, 10.4], "optB88-vdW": [-0.91, 0.4, 9.0, 9.7, 10.2], "RPBE": [-0.94, 0.39, 9.2, 9.8, 10.3], "bonds_at_the_saddle": "C–C 1.86 Å", "log10_prefactor": 13.2}, {"step": "C2H2* → CHC* + H*", "times": "2", "rev-vdW-DF2": [-0.03, 1.07, 3.5, 5.3, 6.5], "r²SCAN+rVV10": [-0.08, 1.12, 3.0, 4.8, 6.1], "optB88-vdW": [-0.01, 1.1, 3.2, 5.0, 6.3], "RPBE": [0.01, 1.12, 3.0, 4.9, 6.2], "bonds_at_the_saddle": "C–H 1.69 Å", "log10_prefactor": 14.7}, {"step": "CHC* → C2* + H*", "times": "4", "rev-vdW-DF2": [-0.15, 1.0, 3.8, 5.5, 6.6], "r²SCAN+rVV10": [-0.21, 1.02, 3.6, 5.3, 6.5], "optB88-vdW": [-0.14, 1.05, 3.3, 5.1, 6.3], "RPBE": [-0.1, 1.05, 3.3, 5.0, 6.3], "bonds_at_the_saddle": "C–H 1.39 Å", "log10_prefactor": 14.3}, {"step": "CH* → C* + H*", "times": "2", "rev-vdW-DF2": [-0.01, 1.11, 2.3, 4.2, 5.5], "r²SCAN+rVV10": [-0.03, 1.18, 1.5, 3.5, 4.9], "optB88-vdW": [0.04, 1.17, 1.6, 3.6, 5.0], "RPBE": [0.16, 1.24, 0.9, 3.0, 4.5], "bonds_at_the_saddle": "C–H 1.53 Å", "log10_prefactor": 13.9}, {"step": "2 H* → H2*, with no saddle by assumption", "times": "6", "note": "Many starts of H2* fell apart as they relaxed on the learned potential PET-MAD, so the simulation lets it split and rejoin with no saddle, beside any path that has one. DFT didn't test that.", "reaction_energy_eV": {"rev-vdW-DF2": 1.01, "r²SCAN+rVV10": 1.13, "optB88-vdW": 0.99, "RPBE": 0.95}}, {"step": "H2* → H2(g)", "times": "6", "rev-vdW-DF2": [0.4, 0.4, 10.5, 11.1, 11.6], "r²SCAN+rVV10": [0.49, 0.49, 9.5, 10.3, 10.9], "optB88-vdW": [0.35, 0.35, 11.0, 11.6, 11.9], "RPBE": [0.21, 0.21, 12.6, 12.8, 13.0], "log10_prefactor": 14.7}, {"step": "Mo* → Mo(s)", "reaction_energy_eV": {"rev-vdW-DF2": -1.12, "r²SCAN+rVV10": -1.18, "optB88-vdW": -1.03, "RPBE": -0.99}}]}, {"dose": "NH3", "sum": "10 NH3(g) + 4 C2* + 2 C* → 10 HCN(g) + 10 H2(g)", "steps": [{"step": "NH3(g) → NH3*", "times": "10", "rev-vdW-DF2": [-1.12, 0.0, 5.3, 5.2, 5.2], "r²SCAN+rVV10": [-1.21, 0.0, 5.3, 5.2, 5.2], "optB88-vdW": [-1.12, 0.0, 5.3, 5.2, 5.2], "RPBE": [-0.67, 0.0, 5.3, 5.2, 5.2]}, {"step": "C2* → 2 C*", "times": "4", "rev-vdW-DF2": [0.13, 1.78, -5.2, -2.0, 0.3], "r²SCAN+rVV10": [0.1, 1.82, -5.6, -2.3, 0.1], "optB88-vdW": [0.21, 1.78, -5.1, -1.9, 0.4], "RPBE": [0.35, 1.74, -4.7, -1.5, 0.7], "bonds_at_the_saddle": "C–C 2.06 Å", "log10_prefactor": 13.7}, {"step": "NH3* → NH2* + H*", "times": "10", "rev-vdW-DF2": [-0.83, 0.76, 5.8, 6.9, 7.7], "r²SCAN+rVV10": [-0.9, 0.78, 5.7, 6.8, 7.6], "optB88-vdW": [-0.82, 0.82, 5.2, 6.4, 7.3], "RPBE": [-0.65, 0.92, 4.1, 5.5, 6.5], "bonds_at_the_saddle": "N–H 1.33 Å", "log10_prefactor": 13.6}, {"step": "NH2* → NH* + H*", "times": "10", "rev-vdW-DF2": [-0.92, 0.52, 9.3, 10.0, 10.5], "r²SCAN+rVV10": [-1.03, 0.5, 9.5, 10.1, 10.6], "optB88-vdW": [-0.89, 0.59, 8.5, 9.3, 9.9], "RPBE": [-0.81, 0.62, 8.2, 9.1, 9.7], "bonds_at_the_saddle": "N–H 1.27 Å", "log10_prefactor": 14.5}, {"step": "NH* → H* + N*", "times": "10", "rev-vdW-DF2": [-0.2, 1.16, 2.6, 4.5, 5.9], "r²SCAN+rVV10": [-0.25, 1.21, 2.1, 4.1, 5.5], "optB88-vdW": [-0.2, 1.22, 2.0, 4.0, 5.4], "RPBE": [-0.2, 1.19, 2.4, 4.3, 5.7], "bonds_at_the_saddle": "N–H 1.30 Å", "log10_prefactor": 14.8}, {"step": "C* + N* → CN*", "times": "10", "rev-vdW-DF2": [0.51, 1.96, -7.7, -4.1, -1.5], "r²SCAN+rVV10": [0.58, 2.09, -9.1, -5.2, -2.5], "optB88-vdW": [0.52, 1.95, -7.5, -4.0, -1.4], "RPBE": [0.43, 1.84, -6.4, -3.0, -0.6], "bonds_at_the_saddle": "C–N 1.88 Å", "log10_prefactor": 13.2}, {"step": "CN* + H* → HCN*", "times": "10", "rev-vdW-DF2": [0.12, 1.24, 0.5, 2.8, 4.4], "r²SCAN+rVV10": [0.18, 1.32, -0.4, 2.1, 3.8], "optB88-vdW": [0.11, 1.25, 0.4, 2.7, 4.3], "RPBE": [0.08, 1.24, 0.5, 2.8, 4.4], "bonds_at_the_saddle": "C–H 1.65 Å", "log10_prefactor": 13.7}, {"step": "HCN* → HCN(g)", "times": "10", "rev-vdW-DF2": [3.36, 3.36, -18.3, -12.1, -7.8], "r²SCAN+rVV10": [3.65, 3.65, -21.4, -14.7, -10.0], "optB88-vdW": [3.23, 3.23, -16.9, -11.0, -6.8], "RPBE": [2.58, 2.58, -9.9, -5.2, -1.9], "log10_prefactor": 17.4}, {"step": "2 H* → H2*, with no saddle by assumption", "times": "10", "values": "as above"}, {"step": "H2* → H2(g)", "times": "10", "values": "as above"}]}]}, "competing_reactions": {"fastest_steps_of_each_reactant_and_ligand": {"MoH2Cp2*": [{"step": "MoH2Cp2* → MoHCp2* + H*, with no saddle by assumption", "values": "as above"}, {"step": "MoH2Cp2* → MoHCp2* + H*", "rev-vdW-DF2": [-0.2, 0.12, 12.1, 12.3, 12.5], "r²SCAN+rVV10": [-0.22, 0.15, 11.9, 12.1, 12.3], "optB88-vdW": [-0.19, 0.13, 12.0, 12.2, 12.4], "RPBE": [-0.21, 0.16, 11.8, 12.0, 12.2], "bonds_at_the_saddle": "Mo–H 2.42 Å", "log10_prefactor": 13.4}, {"step": "MoH2Cp2* → MoH2(Cp)* + (Cp)*", "rev-vdW-DF2": [-0.31, 0.31, 9.9, 10.6, 11.0], "r²SCAN+rVV10": [-0.38, 0.3, 10.0, 10.6, 11.0], "optB88-vdW": [-0.39, 0.27, 10.4, 10.9, 11.3], "RPBE": [-0.68, 0.18, 11.3, 11.7, 12.0], "bonds_at_the_saddle": "Mo–C 3.00 Å", "log10_prefactor": 13.3}, {"step": "MoH2Cp2* → MoH2Cp2(g)", "rev-vdW-DF2": [4.62, 4.62, -32.6, -23.8, -17.7], "r²SCAN+rVV10": [5.03, 5.03, -36.9, -27.4, -20.7], "optB88-vdW": [4.42, 4.42, -30.4, -22.0, -16.2], "RPBE": [2.34, 2.34, -8.3, -3.8, -0.7], "log10_prefactor": 16.8}], "NH3*": [{"step": "NH3* + N* → NH2* + NH*", "rev-vdW-DF2": [-0.63, 0.58, 7.3, 8.1, 8.7], "r²SCAN+rVV10": [-0.65, 0.62, 7.0, 7.8, 8.4], "optB88-vdW": [-0.62, 0.6, 7.1, 7.9, 8.5], "RPBE": [-0.45, 0.7, 6.1, 7.1, 7.8], "bonds_at_the_saddle": "N–H 1.22 Å, N–H 1.45 Å", "log10_prefactor": 13.2}, {"step": "NH3* → NH2* + H*", "values": "as above"}, {"step": "NH3* → NH3(g)", "rev-vdW-DF2": [1.12, 1.12, 4.3, 6.2, 7.5], "r²SCAN+rVV10": [1.21, 1.21, 3.3, 5.4, 6.8], "optB88-vdW": [1.12, 1.12, 4.3, 6.2, 7.4], "RPBE": [0.67, 0.67, 9.1, 10.2, 10.8], "log10_prefactor": 16.0}], "(Cp)*": [{"step": "(Cp)* → CHCHCHCHCH*", "values": "as above"}, {"step": "(Cp)* → cyclo[CCHCHCHCH]* + H*", "rev-vdW-DF2": [-0.31, 0.75, 6.2, 7.3, 8.2], "r²SCAN+rVV10": [-0.41, 0.75, 6.2, 7.4, 8.2], "optB88-vdW": [-0.29, 0.8, 5.7, 6.9, 7.8], "RPBE": [-0.27, 0.78, 5.9, 7.1, 8.0], "bonds_at_the_saddle": "C–H 1.51 Å", "log10_prefactor": 14.0}]}, "the_precursor_alone": {"about": "One dose and purge of the precursor on the clean face at 400 °C, in rev-vdW-DF2's simulation.", "gases_given_off_less_taken_up_per_nm2": {"H2(g)": 8.6, "MoH2Cp2(g)": -1.5, "C2H2(g)": 0.011, "CpH(g)": 0.0056}, "left_on_each_nm2": {"C2*": 6.4, "C*": 0.84, "CCHCHCC*": 0.23}, "one_of_its_routes": "MoH2Cp2(g) → Mo(s) + 6 H2(g) + 5 C2*", "steps": [{"step": "MoH2Cp2(g) → MoH2Cp2*", "values": "as above"}, {"step": "MoH2Cp2* → MoHCp2* + H*, with no saddle by assumption", "values": "as above"}, {"step": "MoHCp2* → MoCp2* + H*", "values": "as above"}, {"step": "MoCp2* → Mo(Cp)* + (Cp)*", "values": "as above"}, {"step": "Mo(Cp)* → Mo* + (Cp)*", "values": "as above"}, {"step": "(Cp)* → CHCHCHCHCH*", "times": "2", "values": "as above"}, {"step": "CHCHCHCHCH* → CHCHCCHCH* + H*", "times": "2", "values": "as above"}, {"step": "CHCHCCHCH* → CHCHCCH* + CH*", "times": "2", "rev-vdW-DF2": [-0.7, 0.56, 7.8, 8.7, 9.4], "r²SCAN+rVV10": [-0.83, 0.51, 8.3, 9.2, 9.8], "optB88-vdW": [-0.64, 0.67, 6.5, 7.7, 8.6], "RPBE": [-0.72, 0.61, 7.2, 8.2, 9.0], "bonds_at_the_saddle": "C–C 1.90 Å", "log10_prefactor": 13.6}, {"step": "CHCHCCH* → C2H2* + CHC*", "times": "2", "rev-vdW-DF2": [-0.95, 0.41, 8.9, 9.6, 10.1], "r²SCAN+rVV10": [-1.09, 0.4, 9.0, 9.7, 10.2], "optB88-vdW": [-0.95, 0.46, 8.4, 9.2, 9.8], "RPBE": [-0.97, 0.46, 8.4, 9.2, 9.8], "bonds_at_the_saddle": "C–C 1.85 Å", "log10_prefactor": 13.2}, {"step": "C2H2* → CHC* + H*", "times": "2", "values": "as above"}, {"step": "CHC* → C2* + H*", "times": "4", "values": "as above"}, {"step": "CH* → C* + H*", "times": "2", "values": "as above"}, {"step": "2 C* → C2*", "rev-vdW-DF2": [-0.13, 1.65, -4.3, -1.3, 0.9], "r²SCAN+rVV10": [-0.1, 1.72, -5.0, -1.9, 0.4], "optB88-vdW": [-0.21, 1.57, -3.5, -0.6, 1.4], "RPBE": [-0.35, 1.39, -1.5, 1.1, 2.8], "bonds_at_the_saddle": "C–C 2.06 Å", "log10_prefactor": 13.2}, {"step": "2 H* → H2*, with no saddle by assumption", "times": "6", "values": "as above"}, {"step": "H2* → H2(g)", "times": "6", "values": "as above"}, {"step": "Mo* → Mo(s)", "values": "as above"}]}, "by_thermodynamics": {"about": "Each reactant's most favourable overall reaction by itself or with the film, whatever its rate, among the calculated solids and this network's gases, by rev-vdW-DF2's free energy at 300 °C.", "MoH2Cp2": {"reaction": "19 Mo(s) + MoH2Cp2(g) → 10 Mo2C(s) + 6 H2(g)", "electronic energy, and free energy at 200, 300 and 400 °C with each gas at 1 bar, in eV": {"rev-vdW-DF2": [-7.08, -11.15, -11.71, -12.3], "r²SCAN+rVV10": [-6.01, -10.07, -10.64, -11.23], "optB88-vdW": [-6.64, -10.7, -11.27, -11.86], "RPBE": [-4.25, -8.32, -8.88, -9.47]}, "agreement": "The functionals agree on the sign at 300 °C, where they differ by up to 2.83 eV, or 27% of its mean size."}, "NH3": {"reaction": "2 Mo(s) + NH3(g) → Mo2N(s) + 3/2 H2(g)", "electronic energy, and free energy at 200, 300 and 400 °C with each gas at 1 bar, in eV": {"rev-vdW-DF2": [-0.29, -0.78, -0.82, -0.86], "r²SCAN+rVV10": [-0.12, -0.61, -0.64, -0.69], "optB88-vdW": [-0.35, -0.84, -0.88, -0.92], "RPBE": [0.37, -0.12, -0.16, -0.2]}, "agreement": "The functionals agree on the sign at 300 °C, where they differ by up to 0.72 eV, or 115% of its mean size."}}, "decomposition_in_the_gas": {"method": "Single points in Gaussian bases in our DFT code, on PBE0-D3(BJ) structures, for the single steps that a search with the learned potential OrbMol-v2 found likeliest. Saddles have transition-state theory's rates, and bonds that break without one a ceiling, from rejoining at every collision. The rates are for 10 Pa of the vapour in 100 Pa of N2, and are forward ones alone, so less is lost where the products rejoin. Surfaces, chains and routes of several steps aren't counted, and can be far faster. Against 5 measured rates of silanes' and aluminium alkyls' eliminations at high pressure, the rates were off by a mean factor of 18.1 in ωB97M-V, 19.8 in PBE0-D3(BJ) and 86.0 in r²SCAN-D4. As free-energy barriers, in ωB97M-V, 8 differences between them of over 0.2 eV (0.68 on average) were 29% off, and 100% had the right sign. So ωB97M-V missed our pass mark (tenfold, with differences under 50% off and 85% right in sign). No transition metal's rate was checked, nor the slowing at low pressure. These rates aren't in the simulation.", "MoH2Cp2": {"fastest_at_400_°C": "MoH2Cp2 → MoCp2 + H2", "doubts": ["Some of these results are doubtful; see the notes after them."], "log10 of a ceiling on the calculated channels' forward rate per second at 200, 300 and 400 °C": {"ωB97M-V": [-1.3, 1.6, 3.7], "PBE0-D3(BJ)": [-1.9, 1.2, 3.3], "r²SCAN-D4": [-2.4, 0.8, 3.0], "ωB97M(2)": [-4.0, -0.6, 1.8]}, "notes_on_the_results": {"doubts": ["The fastest channel, MoH2Cp2 → MoCp2 + H2, needs a change of spin, so its real rate may be lower by many powers of ten.", "CCSD(T)'s barrier of MoH2Cp2 → MoCp2 + H2 isn't given, as its restricted orbitals can't hold opposed spins."]}}, "NH3": {"fastest_at_400_°C": "NH3 → NH2 + H", "log10 of a ceiling on the calculated channels' forward rate per second at 200, 300 and 400 °C": {"ωB97M-V": [-38.2, -29.6, -23.6], "PBE0-D3(BJ)": [-36.8, -28.6, -22.7], "r²SCAN-D4": [-36.3, -28.1, -22.3], "ωB97M(2)": [-38.4, -29.8, -23.8], "CCSD(T)": [-37.9, -29.4, -23.5]}}}}, "simulated_growth": {"about": "Simulated every 25 °C. Growth is the metal's atoms a nm² in the last cycle, and counts from 0.15. It's unlimited, as in chemical vapour deposition, if it's over 30 or if a dose of the precursor by itself still deposits over a quarter as much after 200 to 1,900 s of it, on the shared steps, which lack any traps or routes that this cycle's add. That deposit may then still be changing, by tenfold or more. What one reactant deposits otherwise is named at about that share, and etching is a net loss of the metal. Such rates assume an endless supply of gas. Self-limited growth needn't be saturated, since the cycle may clear the residues that stop a reactant by itself. A window is where growth is self-limited, the metal's share of the deposit is within 9 at.% of the film's, the precursor doesn't go on depositing with its residues, and no foreign solid is named. One is named only if it's favoured at the end of every dose (in unlimited growth, of the precursor's), among the elements and the incomplete set of compounds, nearly all binary, that were calculated. The face also has to hold over one atom a nm² of each of its foreign elements, even if only in whole ligands, so a solid may be favoured within a window too. Of several, the one that gains most for each of its atoms is named, though another may be more stable. All four functionals put every checked deposition from a halide, a carbonyl or RuO4 too far uphill, by about half of its enthalpy's mean size, so a lack of growth, or etching, may be false even where they agree.", "doubt": "As the precursor lands, a ligand already lets go of much of its hold on the metal, so its binding includes that, and its first barriers aren't those of the whole molecule. Whether a search finds such a form is partly chance, and can make similar precursors' binding differ by over 2 eV. The precursor's carbon has no sink in the model's main runs, so any that stays shuts the face, and limits the growth by assumption. A lack of deposition by the precursor alone, or a window's upper end, is therefore no sign that it's stable. In the other limit, if its carbon can also become graphite with no barrier, which may be too easy, the precursor alone first goes on depositing at 75 °C in rev-vdW-DF2. Only bare C atoms and chains become graphite, so any other fragments can jam the face, and delay that by over 100 K.", "rev-vdW-DF2": {"outcomes": {"50 to 500 °C": "no growth of Mo, with solid C favoured", "525 to 625 °C": "no growth of Mo, with solid MoC favoured", "650 °C": "self-limited growth, with solid MoC favoured"}, "°C": [100, 150, 200, 250, 300, 350, 400], "Mo in a cycle": [0, 0, 0, 0, 0, 0.022, 0.049], "Mo from the precursor alone, with no sink for its carbon": [0, 0, 0, 0, 0, 0, 0], "Mo from the precursor alone, if its residues can form solids, and its carbon graphite, with no barrier": [0.98, 12, 17, 18, 100, 930, 130000], "C left in broken ligands by its first dose": [17, 16, 16, 16, 15, 15, 15], "at_400_°C_where_the_cycles_give_no_growth": {"left_on_each_nm2": {"N*": 8.5, "C2*": 6.4, "C*": 0.84, "CN*": 0.33}, "most_limiting_step": "NH3* + N* → NH2* + NH*, in the dose and purge of NH3. Its barrier on the bare face is 0.58 eV. Made ten times faster both ways, it raises the growth a few cycles later from 0.049 to 0.34, the most of 28 tried that pile up no residue. Over the last 20 of 200 more cycles the mean growth is 0.34 with that haste, and 0.049 without."}}, "r²SCAN+rVV10": {"outcomes": {"50 to 550 °C": "no growth of Mo, with solid C favoured", "575 to 650 °C": "no growth of Mo, with solid MoC favoured"}, "°C": [100, 150, 200, 250, 300, 350, 400], "Mo in a cycle": [0, 0, 0, 0, 0, 0.0091, 0.034], "Mo from the precursor alone, with no sink for its carbon": [0, 0, 0, 0, 0, 0, 0], "Mo from the precursor alone, if its residues can form solids, and its carbon graphite, with no barrier": [0.37, 4.4, 26, 17, 61, 510, 130000], "C left in broken ligands by its first dose": [17, 17, 16, 16, 16, 15, 15], "at_400_°C_where_the_cycles_give_no_growth": {"left_on_each_nm2": {"N*": 9.7, "C2*": 6.3, "CN*": 0.63, "C*": 0.38}, "most_limiting_step": "NH3* + N* → NH2* + NH*, in the dose and purge of NH3. Its barrier on the bare face is 0.62 eV. Made ten times faster both ways, it raises the growth a few cycles later from 0.034 to 0.15, the most of 27 tried that pile up no residue. Over the last 20 of 200 more cycles the mean growth is 0.15 with that haste, and 0.034 without."}}, "optB88-vdW": {"outcomes": {"50 to 550 °C": "no growth of Mo, with solid C favoured", "575 °C": "self-limited growth, with solid C favoured", "600 to 650 °C": "self-limited growth, with solid MoC favoured"}, "°C": [100, 150, 200, 250, 300, 350, 400], "Mo in a cycle": [0, 0, 0, 0, 0, 0.028, 0.057], "Mo from the precursor alone, with no sink for its carbon": [0, 0, 0, 0, 0, 0, 0], "Mo from the precursor alone, if its residues can form solids, and its carbon graphite, with no barrier": [0.056, 0, 16, 14, 26, 180, 1400], "C left in broken ligands by its first dose": [17, 16, 16, 16, 16, 15, 15], "at_400_°C_where_the_cycles_give_no_growth": {"left_on_each_nm2": {"N*": 8.1, "C2*": 6.2, "C*": 1.2, "CN*": 0.17}, "most_limiting_step": "NH3* + N* → NH2* + NH*, in the dose and purge of NH3. Its barrier on the bare face is 0.60 eV. Made ten times faster both ways, it raises the growth a few cycles later from 0.057 to 0.42, the most of 27 tried that pile up no residue. Over the last 20 of 200 more cycles the mean growth is 0.42 with that haste, and 0.057 without."}}, "RPBE": {"outcomes": {"50 to 650 °C": "no growth of Mo, with solid C favoured"}, "°C": [100, 150, 200, 250, 300, 350, 400], "Mo in a cycle": [0, 0, 0, 0, 0, 0, 0], "Mo from the precursor alone, with no sink for its carbon": [0, 0, 0, 0, 0, 0, 0], "Mo from the precursor alone, if its residues can form solids, and its carbon graphite, with no barrier": [0.16, 6.5, 11, 120, 1600, 17000, 130000], "C left in broken ligands by its first dose": [14, 14, 13, 13, 13, 12, 12], "at_400_°C_where_the_cycles_give_no_growth": {"left_on_each_nm2": {"N*": 7.8, "C2*": 5.8, "C*": 0.96}, "most_limiting_step": "NH3* + N* → NH2* + NH*, in the dose and purge of NH3. Its barrier on the bare face is 0.70 eV. Made ten times faster both ways, it raises the growth a few cycles later from 0.00041 to 0.0018, the most of 25 tried that pile up no residue. Over the last 20 of 200 more cycles the mean growth is 0.0029 with that haste, and 0.0004 without."}}, "rev-vdW-DF2, if every adsorbate crowds every other": {"50 to 650 °C": "no growth of Mo, with solid C favoured"}}, "one_simulated_cycle": {"about": "Cycle 4 of rev-vdW-DF2's simulation at 650 °C, on each nm². Only the largest amounts are given.", "doses": [{"dose": "MoH2Cp2", "gases_given_off_less_taken_up": {"H2(g)": 1.1, "MoH2Cp2(g)": -0.18, "N2(g)": 0.15}, "left_after_its_purge": {"N*": 6.4, "C2*": 6.3, "C*": 1.7}}, {"dose": "NH3", "gases_given_off_less_taken_up": {"H2(g)": 790, "NH3(g)": -530, "N2(g)": 260, "HCN(g)": 1.8}, "left_after_its_purge": {"N*": 6.7, "C2*": 5.0, "C*": 2.5}}]}, "simulated_window_up_to_400_°C": {"rev-vdW-DF2": "none", "r²SCAN+rVV10": "none", "optB88-vdW": "none", "RPBE": "none", "agreement": "No functional has one.", "rev-vdW-DF2, if every adsorbate crowds every other": "none"}}